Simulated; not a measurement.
{"formula": "CoPt3", "space_group": "Cmmm", "property": "relaxed structure and formation energy", "method": {"name": "r²SCAN", "program": "our DFT code", "known_error": "On magnetic metals in our tests, it missed measured formation enthalpies by 0.08 eV per atom and volumes by 2% on average. Its competing phases and elements may have used any of our builds. Put on one zero, their energies agreed within 0.13 meV per atom in nine of ten, but about one magnetic run in fifty ended in another state."}, "notes": ["A learned potential took the relaxation's first steps, and DFT finished it. No distortion of lower symmetry was looked for, except any that an order of spins or orbitals brings, so the crystal may be unstable against one.", "The values with spin–orbit coupling rest on a further run, with no atom moved and the spins started along c. All the others leave it out. In our tests on six compounds, our DFT code and VASP differed by 0.01 eV per atom on average in the coupling's effect on the formation energy.", "The hull is built from a list of measured and predicted phases of these elements, in the same method. Most of those were relaxed by a learned potential and then loosely by DFT, which in a few left the potential's cell as it was.", "In our tests the cohesive energies of 22 transition metals missed by 0.4 eV per atom on average, and a compound carries its elements' errors in proportion.", "The states at the Fermi level are averaged over about 0.1 eV.", "A label such as Pt1 counts that element's sites, in the structure's order.", "The formation energy is relative to ferromagnetic fcc Co (lower in r²SCAN than its usual form) and fcc Pt.", "r²SCAN puts the magnetic metals Cr, Fe and Co too low in energy beside many of their compounds, so one that has been made can seem unstable, most of all where that element is among its competing phases. In our tests, the formation energies of CoSb, Co₂P, Zr₂Co, HfCo₂, FeGe, FeSi and Cr₃Si lay about 0.1 to 0.2 eV per atom above measured ones, but those of Pt's alloys with Cr or Fe (CrPt₃, FePt, FePt₃ and Fe₃Pt) lay about as far below.", "r²SCAN can give a metal moments that are too large, or that the real one lacks, and can choose the wrong order."], "structure": {"cell": {"a": 5.487, "b": 7.686, "c": 2.76}, "sites": [["Co", "2a", 0, 0, 0], ["Pt", "2b", 0.5, 0, 0], ["Pt", "4f", 0.25, 0.25, 0.5]], "relaxed_in": "r²SCAN", "before_relaxation": {"source": "a calculated one from the Alexandria database", "space_group": "Cmmm", "cell": {"a": 5.5, "b": 7.788, "c": 2.752}, "sites": [["Co", "2a", 0, 0, 0], ["Pt", "2b", 0.5, 0, 0], ["Pt", "4f", 0.25, 0.25, 0.5]]}}, "values": {"formation_energy_eV_per_atom": -0.109, "energy_above_hull_meV_per_atom": 25, "cohesive_energy_eV_per_atom": 5.55, "band_gap_eV": 0.0, "states_at_fermi_level_per_eV_per_atom": 0.66, "unenhanced_sommerfeld_coefficient_mJ_per_K2_per_mol_of_atoms": 1.56, "density_g_per_cm3": 18.38, "volume_Å3_per_atom": 14.55, "magnetic_order": "ferromagnetic", "kind_of_order_is_decided_in_this_method": true, "net_moment_μB_per_formula_unit": 3.08, "formation_energy_with_spin_orbit_eV_per_atom": -0.095, "band_gap_with_spin_orbit_eV": 0.0, "states_at_fermi_level_with_spin_orbit_per_eV_per_atom": 0.68, "dimensions_of_bonding": 3, "is_polar": false, "nearest_neighbours_Å": {"Co–Pt": 2.73, "Pt–Pt": 2.73}, "neighbours": {"Co": "10 Pt (8 at 2.73 and 2 at 2.74 Å) and 2 Co at 2.76 Å [cuboctahedron]", "Pt1": "10 Pt (8 at 2.73 and 2 at 2.76 Å) and 2 Co at 2.74 Å [cuboctahedron]", "Pt2": "4 Co at 2.73 Å and 8 Pt (4 at 2.73, 2 at 2.74 and 2 at 2.76 Å) [cuboctahedron]"}, "lowest_mixture_of_other_formulas": [{"formula": "Co2Pt7", "space_group": "Fmmm", "share_of_atoms": 0.75, "formation_energy_eV_per_atom": -0.123, "structure_is_by_analogy": true}, {"formula": "CoPt2", "space_group": "I4/mmm", "share_of_atoms": 0.25, "formation_energy_eV_per_atom": -0.152, "structure_is_from": "Alexandria"}], "energy_above_that_mixture_meV_per_atom": 22}, "measured": ["Measured on Co0.25Pt0.75 (Pm-3m): saturation moment per atom 0.7 μB.", "Measured on Co0.25Pt0.75 (Pm-3m): saturation moment per atom 0.61 μB.", "Measured on CoPt3 (Pm-3m): volume 14.06 Å³/atom (diffraction)."], "notes_on_the_results": {"notes": ["The crystal lies 25 meV per atom above another structure of this formula, a measured one (COD 1524398) in space group Pm-3m. That structure has a formation energy of −0.134 eV per atom and 14.5 Å³ per atom, and is listed with 4 atoms in its primitive cell. On its own mesh of k-points, that structure's gap is zero in r²SCAN."]}, "run_times": {"relaxation_and_ground_state": ["The learned potential PET-OMat, first guess at the structure, which DFT may not use (4 atoms): 8 s on 4 vCPUs (AMD EPYC).", "Our DFT code, r²SCAN single point, 14 runs: from 8 s (4 atoms, 144 k-points, spin-polarised) to 26 s (8 atoms, 392 k-points, spin-polarised, light settings) on 4 vCPUs (AMD EPYC), summing to 3.9 min.", "Our DFT code, r²SCAN single point, 8 runs (spin-polarised): from 14 s (8 atoms, 432 k-points, light settings) to 37 s (16 atoms, 224 k-points, light settings) on 16 vCPUs (AMD EPYC), summing to 2.9 min.", "Our DFT code, r²SCAN relaxation, 5 runs (spin-polarised): from 12 s (4 atoms, 704 k-points, 5 steps) to 38 s (8 atoms, 792 k-points, 5 steps) on 16 vCPUs (AMD EPYC), summing to 1.9 min.", "Our DFT code, r²SCAN single point with band energies (4 atoms, 3,456 k-points, bands at 553 k-points, spin-polarised): 18 s on 16 vCPUs (AMD EPYC).", "Our DFT code, r²SCAN single point with density of states (4 atoms, 2,662 k-points, spin-polarised): 22 s on 16 vCPUs (AMD EPYC).", "Our DFT code, r²SCAN+SOC single point with density of states (4 atoms, 2,662 k-points): 52 s on 16 vCPUs (AMD EPYC).", "Together these used 2.0 vCPU-hours."]}}